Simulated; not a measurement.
{"formula": "FeCl2", "space_group": "R-3m", "property": "relaxed structure and ground state", "method": {"name": "r²SCAN+D3", "program": "dft", "in_general": "The crystal is relaxed with density functional theory in a plane-wave PAW code, using r²SCAN+D3, with spin. That is r²SCAN, a meta-GGA functional, with the D3(BJ) correction for dispersion forces. DFT starts from a learned potential's guess (PET-MAD or PET-OMat) where that lies near the starting structure, and from the starting structure too where the guess goes far. A few collinear magnetic orders are tried wherever a moment survives, and the relaxation keeps the starting symmetry unless such an order lowers it. All this is at 0 K, for perfectly ordered crystals, without zero-point energy, spin–orbit coupling or a Hubbard U. D3 adds an attraction between pairs of atoms, whose strength goes by their elements and their numbers of neighbours. It is used with Becke–Johnson damping and without its three-body term. D4 has one, but its pair terms differ too, since they depend on charges and have other fitted numbers. In the binding between layers, chains or molecules, that difference outweighed the triples in about half of 38 crystals that we compared. For some elements the pairs' strength can change abruptly with the number of neighbours, which put steps of up to 75 meV per atom in the energies of their measured crystals as we scaled the cells. Such steps turned up with Cr, Mn, Fe, Co, Ni, Ge, Mo, Tc, Ru, Pd, In, Sn, W, Re, Tl and Pb, though seldom with some of them."}, "notes": ["The dispersion term of r²SCAN+D3 can change abruptly with an atom's number of neighbours. As we scaled measured crystals' cells, this put steps of up to 43 meV per atom in the energies of some with Fe. We didn't check this crystal or its elements' references for such a step. One could make its cell and energy wrong."], "caution": "Some of these results are doubtful; see the notes after them.", "values": {"volume_Å3_per_atom": 21.16, "density_g_per_cm3": 3.31, "formation_energy_eV_per_atom": -1.159, "band_gap_eV": 0.78, "least_direct_gap_eV": 0.78, "magnetic_order": "antiferromagnetic", "net_spin_moment_μB_per_formula_unit": 0.0, "largest_atomic_spin_moment_μB": 3.53}, "structure": {"cell": {"a": 3.548, "c": 17.468}, "sites": [["Fe", "3a", 0, 0, 0], ["Cl", "6c", 0, 0, 0.2547]], "relaxed_in": "r²SCAN+D3", "starting_structure": "a calculated one from the Materials Project", "before_relaxation": {"space_group": "R-3m", "cell": {"a": 3.526, "c": 18.275}, "sites": [["Fe", "3a", 0, 0, 0], ["Cl", "6c", 0, 0, 0.2579]]}}, "notes_on_the_results": {"notes": ["Relaxed FeCl₂: space group R-3m, 3 atoms in the primitive cell, 21.16 Å³ per atom, 3.31 g/cm³", "Neighbours: Fe has 6 Cl at 2.47 Å [FeCl₆ octahedron]. Cl has 3 Fe at 2.47 Å. The shortest Fe–Fe distance is 3.55 Å.", "The strongest bonds, judged by their lengths, form layers, and the shortest contact between those is Cl–Cl at 3.70 Å.", "Formation energy: −1.159 eV per atom, from ferromagnetic bcc Fe (space group Im-3m) and Cl₂ molecules.", "D3's coefficients for Fe aren't steady in this crystal. As its lengths go from 85% to 102%, their change moves D3's energy by 39 meV per atom, by the program s-dftd3. In our tests of HSE06+D3, crystals in which it moved by over 8 meV per atom typically came out 2% larger in volume than in r²SCAN+rVV10, and others 3% smaller. So this cell and its energy may be false.", "Magnetism: undecided, since the states that were compared may fill their orbitals differently. The results here are for the one that ends lowest, which is antiferromagnetic, with no net moment. Spins are opposed in 2/3 of the Fe–Fe pairs at 3.55 Å. The spins form (110) layers 1.8 Å apart, two up and two down. The moments within atomic spheres, whose radii are about 0.4 of each atom's shortest bond and so grow with it, are Fe ±3.53, Cl ±0.04 μB.", "This is the lowest state found from nine collinear starts. On the structure relaxed from parallel spins, rougher runs with fewer k-points give the states these energies in meV per Fe, by the share of Fe–Fe pairs that are opposed: this order (2/3 at 3.51 Å, 1/3 at 6.07 Å and 1/3 at 6.19 Å), −63; 2/3 at 3.51 Å, 1/3 at 6.07 Å and half at 6.19 Å, −62; 2/3 at 3.51 Å, 1/3 at 6.07 Å and 2/3 at 6.19 Å, −62; 2/3 at 3.51 Å, 2/3 at 6.07 Å and 1/3 at 6.19 Å, −40; parallel, 0. With each relaxed and with the full k-points, this state lies 78 meV per Fe below parallel spins. The list leaves out further states, from −39 up. In the list, the state at 0 is a metal.", "This order drops a symmetry axis through the Fe ions, whose partly filled d level can then take a filling of its orbitals that parallel spins may have missed. So its difference from parallel spins may not be a coupling of the spins and isn't counted as one, and the order is in doubt.", "This order strains the crystal by up to 1.3% and shifts atoms by up to 0.02 Å, which is averaged out in the structure above. Before that averaging, Fe has 6 Cl (2 at 2.45, 2 at 2.46 and 2 at 2.49 Å).", "Band gap (r²SCAN+D3): 0.78 eV, direct. That is in the zone of the magnetic cell, which is 4 times as large as the crystal's primitive cell and folds its bands."], "on_the_method": {"caveats": ["This order drops a symmetry axis through the Fe ions, whose partly filled d level can then take a filling of its orbitals that parallel spins may have missed. So its difference from parallel spins may not be a coupling of the spins and isn't counted as one, and the order is in doubt.", "D3's coefficients for Fe aren't steady in this crystal. As its lengths go from 85% to 102%, their change moves D3's energy by 39 meV per atom, by the program s-dftd3. In our tests of HSE06+D3, crystals in which it moved by over 8 meV per atom typically came out 2% larger in volume than in r²SCAN+rVV10, and others 3% smaller. So this cell and its energy may be false.", "D3's coefficients change steeply with this crystal's size, which may have given it a false cell, energy, modulus or magnetic order."]}}, "run_times": {"this_calculation": ["r²SCAN+D3 single point, 10 runs: from 4 s (3 atoms, 256 k-points, light settings) to 2.0 min (6 atoms, 128 k-points, spin-polarised, light settings) on 4 vCPUs, summing to 5.1 min.", "r²SCAN+D3 single point (12 atoms, 64 k-points, spin-polarised, light settings): 9 s on 16 vCPUs (AMD EPYC).", "r²SCAN+D3 relaxation, 2 runs (3 atoms, spin-polarised): 23 s (784 k-points, 4 steps) and 2.6 min (578 k-points, 11 steps) on 4 vCPUs.", "r²SCAN+D3 relaxation, 5 runs (spin-polarised): from 26 s (12 atoms, 216 k-points, 2 steps) to 2.6 min (6 atoms, 432 k-points, 11 steps) on 16 vCPUs, summing to 5.0 min.", "r²SCAN+D3 single point with band energies, 2 runs (12 atoms, 216 k-points, spin-polarised): 15 s (bands at 5 k-points) and 61 s (bands at 171 k-points) on 16 vCPUs.", "s-dftd3, D3 dispersion energies at several volumes (3 atoms): 1 s on 4 vCPUs (AMD EPYC).", "Together these used 2.2 vCPU-hours."]}}